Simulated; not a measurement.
{"material": "Al0.75Sc0.25N with compensating vacancies on 2.08% of the cation sites and compensating vacancies on 2.08% of the N sites, stress-free", "wanted": "its permittivity, stiffness and piezoelectric constants", "series": ["Wurtzites with 1 anion vacancy and 1 cation vacancy, in a cell of 48 formula units, stress-free: the host changes", "Al0.75Sc0.25N with n anion vacancies and n cation vacancies, in a cell of 48 formula units, stress-free: the number n changes"], "method": "Plane-wave PAW DFT in our DFT code, at 0 K, in a neutral periodic cell of 48 formula units, Al35Sc12N47, with a smooth cutoff centred at 570 eV (510 in HSE06). Structures were searched with the learned potential PET-MAD, and relaxed on the forces of r²SCAN+rVV10. The cations are in one fixed quasi-random arrangement. Vacancies and guest anions are on the lowest sites that a search of the stress-free phase found. The cell's a and c are relaxed, and it keeps its hexagonal shape. Values in r²SCAN, PBEsol, LDA and HSE06 are each relaxed again in that functional, on its own lattice. Gaps are between the last filled and the first empty level on four k-points that include Γ, after a search for lower electronic states. Optical permittivities and Born charges are by perturbation theory, on k-points that our DFT code refines. The ions' harmonic response, the stiffness and the Berry phases are by finite differences on the k-point (¼, ¼, ¼), and in HSE06 on those four points.", "definitions": "Permittivities are relative and at fixed strain, stiffnesses are at fixed field, and piezoelectric constants are the proper ones. All are those of one domain, with no part from moving walls, hopping defects or a change of phase. Axis 3 is c, from a cation to the anion that it bonds along c, and the tensors are averaged about it. d33f = e33/C33 and e31f = e31 − e33·C13/C33 are a clamped film's, kt² = e33²/(e33² + ε₀·ε33·C33), and the sound speed is the longitudinal one at open circuit. The effective polar frequency is that at which one vibration with all the Born charges' strength would give the ions' part of the permittivity. The shifts are means along axis 3, for a field or a strain along it, and linearity is tested only there. Coordinations are Hoppe's effective ones.", "known_errors": ["Mean errors of r²SCAN+rVV10 against measurements at room temperature, with marks that were set beforehand: undoped wurtzites' stiffness, 5% on 15 values (mark 10%); undoped wurtzites' piezoelectric constants, 17% on 6 values (mark 20%); undoped wurtzites' static permittivity, 8% on 5 values (mark 15%); AlScN's stiffness, 5% on 14 values (mark 10%) and 8% on 6 changes with doping (mark 50%); AlScN's piezoelectric constants e, 10% on 11 values (mark 20%) and 22% on 2 changes with doping (mark 50%); AlScN's piezoelectric constants d, 13% on 7 values (mark 30%); d33 in wurtzite alloys other than AlScN, 57% on 4 values (mark 30%), which misses; their gain in d33, 37% on 6 changes with doping (mark 50%); AlN alloys' coupling, 36% on 7 values (mark 30%) and 65% on 2 changes with doping (mark 50%), which misses; AlN alloys' sound speed, 6% on 5 values (mark 7%) and 20% on 3 changes with doping (mark 50%); AlN alloys' static permittivity, 19% on 8 values (mark 20%); wurtzites' optical permittivity, 12% on 11 values (mark 10%) and 37% on 5 changes with doping (mark 50%), which misses.", "For AlN and its alloys alone, the sizes were off by these amounts: static permittivity −35 to +15% (9 values); constants e −13 to +24% (14 values); constants d −22 to +28% (9 values); coupling −4 to +94% (7 values); stiffness −16 to +14% (19 values); optical permittivity −6 to −3% (3 values).", "Most alloys' measured values are films' or resonators', and laboratories differ by up to about half, so that error may not all be the method's. Strained films, GaN's piezoelectric constants and hosts other than AlN, GaN and ZnO weren't checked against measurements.", "Against denser k-meshes, in three alloys, the semilocal permittivities, stiffnesses and e33 moved by 0.2% at most, and the shears' e by under 2%.", "In 8 polar cells VASP, along our DFT code's patterns of shifts, differed on average by 12.6% in the ions' part of ε33, 1.2% in e33 and 0.3% in C33.", "In 12 nitride alloys, the standard deviation between two or three quasi-random arrangements was 0 to 8% in e33, 1 to 12% in d33f and 0 to 5% in ε33."], "phases": {"wurtzite": {"static_permittivity_33": {"r²SCAN+rVV10": 13.13, "r²SCAN": 13.12, "PBEsol": 14.07, "LDA": 13.86, "HSE06": 12.89}, "static_permittivity_11": {"r²SCAN+rVV10": 9.15, "r²SCAN": 9.17, "PBEsol": 9.73, "LDA": 9.56, "HSE06": 8.95}, "optical_permittivity_33": {"r²SCAN+rVV10": 5.11, "r²SCAN": 5.07, "PBEsol": 5.61, "LDA": 5.56, "HSE06": 4.84}, "optical_permittivity_11": {"r²SCAN+rVV10": 4.83, "r²SCAN": 4.8, "PBEsol": 5.26, "LDA": 5.21, "HSE06": 4.6}, "e33_C_per_m2": {"r²SCAN+rVV10": 2.47, "r²SCAN": 2.4, "PBEsol": 2.62, "LDA": 2.75, "HSE06": 2.49}, "e31_C_per_m2": {"r²SCAN+rVV10": -0.63, "r²SCAN": -0.6, "PBEsol": -0.65, "LDA": -0.69, "HSE06": -0.61}, "e15_C_per_m2": {"r²SCAN+rVV10": -0.22, "r²SCAN": -0.21, "PBEsol": -0.23, "LDA": -0.24, "HSE06": -0.22}, "d33_pm_per_V": {"r²SCAN+rVV10": 18.8, "r²SCAN": 17.6, "PBEsol": 24.2, "LDA": 25.7, "HSE06": 19.2}, "d31_pm_per_V": {"r²SCAN+rVV10": -6.3, "r²SCAN": -5.8, "PBEsol": -8.0, "LDA": -8.5, "HSE06": -6.3}, "d15_pm_per_V": {"r²SCAN+rVV10": -2.2, "r²SCAN": -2.0, "PBEsol": -2.5, "LDA": -2.5, "HSE06": -2.1}, "d33f_pm_per_V": {"r²SCAN+rVV10": 11.8, "r²SCAN": 11.34, "PBEsol": 14.22, "LDA": 14.62, "HSE06": 12.04}, "e31f_C_per_m2": {"r²SCAN+rVV10": -2.02, "r²SCAN": -1.9, "PBEsol": -2.29, "LDA": -2.49, "HSE06": -2.02}, "thickness_coupling_kt2_percent": {"r²SCAN+rVV10": 20.0, "r²SCAN": 19.0, "PBEsol": 23.0, "LDA": 24.7, "HSE06": 20.8}, "C33_GPa": {"r²SCAN+rVV10": 209, "r²SCAN": 211, "PBEsol": 184, "LDA": 188, "HSE06": 207}, "C11_GPa": {"r²SCAN+rVV10": 309, "r²SCAN": 308, "PBEsol": 289, "LDA": 303, "HSE06": 310}, "C12_GPa": {"r²SCAN+rVV10": 146, "r²SCAN": 142, "PBEsol": 141, "LDA": 151, "HSE06": 144}, "C13_GPa": {"r²SCAN+rVV10": 117, "r²SCAN": 115, "PBEsol": 115, "LDA": 123, "HSE06": 117}, "C44_GPa": {"r²SCAN+rVV10": 101, "r²SCAN": 101, "PBEsol": 94, "LDA": 98, "HSE06": 103}, "sound_speed_along_c_km_per_s": {"r²SCAN+rVV10": 8.9, "r²SCAN": 8.92, "PBEsol": 8.53, "LDA": 8.6, "HSE06": 8.9}, "gap_eV": {"r²SCAN+rVV10": 1.57, "r²SCAN": 1.63, "PBEsol": 1.33, "LDA": 1.32, "HSE06": 2.4}, "lattice_constants_A": {"r²SCAN+rVV10": [3.233, 4.964], "r²SCAN": [3.236, 4.98], "PBEsol": [3.24, 4.954], "LDA": [3.217, 4.902], "HSE06": [3.235, 4.966]}, "what_explains_them_in_r²SCAN+rVV10": {"c_over_a": 1.535, "mean_u": 0.4014, "least_and_most_buckling_of_a_column_A": [0.01, 0.68], "volume_per_cation_site_A3": 22.47, "density_g_per_cm3": 3.298, "by_element": {"Al": {"coordination": 3.9, "bond_A": 1.895, "bader_charge_e": 2.49, "born_charge_11_33_e": [2.6, 2.71], "shift_against_N_pm_per_MV_per_cm": 0.28, "shift_against_N_pm_per_percent_of_strain": 1.05}, "Sc": {"coordination": 4.0, "bond_A": 2.081, "bader_charge_e": 1.88, "born_charge_11_33_e": [2.95, 3.36], "shift_against_N_pm_per_MV_per_cm": 0.52, "shift_against_N_pm_per_percent_of_strain": 2.43}, "N": {"coordination": 3.7, "bond_A": 1.924, "bader_charge_e": -2.34, "born_charge_11_33_e": [-2.69, -2.87]}}, "largest_shear_stress_that_the_held_shape_leaves_GPa": 1.2, "vacancies'_and_guest_anions'_sites": [{"what": "cation vacancy", "bonded_sites": ["N", "N", "N", "vacancy"], "nearest_vacancy_A": 2.0}, {"what": "anion vacancy", "bonded_sites": ["Al", "Al", "Sc", "vacancy"], "nearest_vacancy_A": 2.0}], "effective_polar_frequency_11_33_per_cm": [615, 480], "ions'_part_of_the_permittivity_33": {"linear": 8.02, "between fields of ±1 MV/cm": 8.01}, "with_the_ions_clamped": {"e33_C_per_m2": -0.41, "C33_GPa": 370}, "ions'_part_of_e33_C_per_m2": {"linear": 2.88, "between strains of ±0.5%": 2.89}}}}, "changes": {"from": "AlN with Sc on 25% of the cation sites, stress-free", "the wurtzite phase's static permittivity along c": {"r²SCAN+rVV10": 1.16, "r²SCAN": 1.14, "PBEsol": 1.27, "LDA": 1.28, "HSE06": 1.03, "methods_agree_on_the_sign": "yes"}, "the wurtzite phase's e33, in C/m²": {"r²SCAN+rVV10": 0.22, "r²SCAN": 0.23, "PBEsol": 0.26, "LDA": 0.26, "HSE06": 0.22, "methods_agree_on_the_sign": "yes"}, "the wurtzite phase's d33 with its plane clamped, in pm/V": {"r²SCAN+rVV10": 2.74, "r²SCAN": 2.68, "PBEsol": 3.67, "LDA": 3.78, "HSE06": 2.84, "methods_agree_on_the_sign": "yes"}, "the wurtzite phase's thickness coupling kt², in %": {"r²SCAN+rVV10": 3.9, "r²SCAN": 4.0, "PBEsol": 5.0, "LDA": 5.2, "HSE06": 4.2, "methods_agree_on_the_sign": "yes"}, "the wurtzite phase's C33, in GPa": {"r²SCAN+rVV10": -39, "r²SCAN": -40, "PBEsol": -40, "LDA": -42, "HSE06": -39, "methods_agree_on_the_sign": "yes"}}, "r²SCAN+rVV10_structure_of_the_wurtzite_phase": {"cell_A": [[9.7, 0.0, 0.0], [0.0, 11.201, 0.0], [0.0, 0.0, 9.929]], "fractional_positions": {"Al": "0.0039 0.0032 0.9965; 0.1544 0.2527 0.9983; 0.9946 0.1613 0.2499; 0.1556 0.4122 0.2471; 0.9928 0.9988 0.4999; 0.1570 0.2498 0.4990; 0.9945 0.1653 0.7475; 0.1570 0.4122 0.7488; 0.9998 0.5003 0.9960; 0.0018 0.6679 0.2515; 0.1583 0.9147 0.2516; 0.9933 0.4962 0.5014; 0.1550 0.7510 0.5020; 0.9920 0.6618 0.7458; 0.1597 0.9162 0.7477; 0.5067 0.4082 0.2556; 0.5032 0.2429 0.4989; 0.3297 0.4878 0.0039; 0.5040 0.7094 0.0018; 0.5055 0.9164 0.2619; 0.5107 0.7394 0.5024; 0.5045 0.9132 0.6729; 0.8385 0.2417 0.9980; 0.6709 0.1595 0.2539; 0.6823 0.9983 0.4970; 0.8345 0.2477 0.5004; 0.6757 0.1609 0.7435; 0.8378 0.4130 0.7513; 0.6705 0.4967 0.9940; 0.8408 0.7496 0.9975; 0.8401 0.9178 0.2472; 0.6782 0.4969 0.5030; 0.8365 0.7494 0.5003; 0.6797 0.6675 0.7483; 0.8406 0.9136 0.7491", "Sc": "0.1589 0.7562 0.9877; 0.5115 0.2545 0.9934; 0.3274 0.1645 0.2175; 0.3226 0.0003 0.4696; 0.3253 0.1536 0.7604; 0.5028 0.4147 0.7328; 0.3307 0.6712 0.2404; 0.3260 0.4907 0.4797; 0.3304 0.6653 0.7372; 0.6598 0.9903 0.9881; 0.8363 0.4092 0.2372; 0.6750 0.6693 0.2421", "N": "0.0007 0.0010 0.1898; 0.1390 0.2556 0.1875; 0.9951 0.1617 0.4420; 0.1421 0.4087 0.4359; 0.9949 0.0025 0.6894; 0.1503 0.2513 0.6910; 0.9980 0.1661 0.9377; 0.1616 0.4174 0.9415; 0.0096 0.5104 0.1857; 0.1547 0.7553 0.1980; 0.9961 0.6608 0.4443; 0.1397 0.9078 0.4426; 0.9967 0.4974 0.6931; 0.1481 0.7515 0.6947; 0.9836 0.6562 0.9334; 0.1505 0.9225 0.9306; 0.3343 0.9839 0.2495; 0.5190 0.2494 0.2023; 0.3285 0.1855 0.4459; 0.5197 0.4092 0.4517; 0.3329 0.9780 0.6881; 0.5104 0.2336 0.6942; 0.3259 0.1839 0.9685; 0.5017 0.4326 0.9407; 0.3331 0.4810 0.2050; 0.5061 0.7681 0.1729; 0.3340 0.6800 0.4558; 0.5225 0.9057 0.4628; 0.3156 0.4896 0.6855; 0.5194 0.7490 0.6951; 0.3385 0.6525 0.9547; 0.6667 0.9954 0.2001; 0.8310 0.2303 0.1878; 0.6713 0.1602 0.4467; 0.8336 0.4116 0.4471; 0.6728 0.9947 0.6961; 0.8331 0.2496 0.6914; 0.6853 0.1587 0.9325; 0.8344 0.4101 0.9489; 0.6555 0.4961 0.1837; 0.8498 0.7573 0.1874; 0.6726 0.6612 0.4497; 0.8353 0.9124 0.4399; 0.6860 0.5065 0.6940; 0.8360 0.7520 0.6906; 0.6753 0.6659 0.9440; 0.8396 0.9110 0.9404"}}, "run_times": ["one phase's search with PET-MAD, and its r²SCAN+rVV10 relaxations in our DFT code, 2 runs (94 atoms): 605 to 1,391 s each on 8 vCPUs (Intel Xeon).", "r²SCAN+rVV10 relaxations and responses to fields and strains, for 1 phase, in our DFT code (94 atoms): 1,371 s on 16 vCPUs (Intel Xeon).", "the phases relaxed again in r²SCAN, in our DFT code, with steps from PET-MAD (94 atoms): 37 s on 8 vCPUs (AMD EPYC).", "r²SCAN relaxations and responses to fields and strains, for 1 phase, in our DFT code (94 atoms): 417 s on 16 vCPUs (AMD EPYC).", "the phases relaxed again in PBEsol, in our DFT code, with steps from PET-MAD (94 atoms): 108 s on 8 vCPUs (Intel Xeon).", "PBEsol relaxations and responses to fields and strains, for 1 phase, in our DFT code (94 atoms): 281 s on 16 vCPUs (AMD EPYC).", "the phases relaxed again in LDA, in our DFT code, with steps from PET-MAD (94 atoms): 62 s on 8 vCPUs (Intel Xeon).", "LDA relaxations and responses to fields and strains, for 1 phase, in our DFT code (94 atoms): 264 s on 16 vCPUs (AMD EPYC).", "HSE06 relaxations and responses to fields and strains, for 1 phase, in our DFT code (94 atoms): 4,773 s on 16 vCPUs (AMD EPYC)."]}